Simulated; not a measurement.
{"formula": "CsEuZnTe3", "space_group": "Cmcm", "property": "relaxed structure and formation energy", "method": {"name": "r²SCAN+rVV10", "program": "dft"}, "notes": ["A learned potential took the relaxation's first steps, and DFT finished it. No distortion of lower symmetry was looked for, except any that an order of spins or orbitals brings, so the crystal may be unstable against one.", "The values with spin–orbit coupling rest on a further run, with no atom moved and the spins started along c. All the others leave it out.", "The hull is built from a list of measured and predicted phases of these elements, in the same method. Most of those were relaxed by a learned potential and then loosely by DFT, which in a few left the potential's cell as it was.", "The states at the Fermi level are averaged over about 0.1 eV.", "A label such as Te1 counts that element's sites, in the structure's order.", "Our list of phases has no other structure of this formula, so none was compared.", "r²SCAN puts Eu's filled 4f levels too high, which narrows the gap of a compound of divalent Eu or closes it, and its volume can be 5% too small."], "caution": "Some of these results are doubtful; see the notes after them.", "values": {"formation_energy_eV_per_atom": -1.188, "energy_above_hull_meV_per_atom": 33, "cohesive_energy_eV_per_atom": 3.25, "band_gap_eV": 0.0, "states_at_fermi_level_per_eV_per_atom": 0.52, "unenhanced_sommerfeld_coefficient_mJ_per_K2_per_mol_of_atoms": 1.22, "density_g_per_cm3": 5.51, "volume_Å3_per_atom": 36.83, "magnetic_order": "antiferromagnetic", "kind_of_order_is_decided_in_this_method": false, "net_moment_μB_per_formula_unit": 0.0, "formation_energy_with_spin_orbit_eV_per_atom": -1.196, "band_gap_with_spin_orbit_eV": 0.0, "states_at_fermi_level_with_spin_orbit_per_eV_per_atom": 0.6, "dimensions_of_bonding": 3, "is_polar": false, "nearest_neighbours_Å": {"Zn–Te": 2.64, "Eu–Te": 3.13, "Cs–Te": 3.8}, "neighbours": {"Cs": "8 Te (2 at 3.80, 4 at 3.85 and 2 at 4.19 Å)", "Eu": "6 Te (2 at 3.13 and 4 at 3.16 Å) [EuTe₆ octahedron]", "Zn": "4 Te (2 at 2.64 and 2 at 2.75 Å) [ZnTe₄ tetrahedron, angles 108 to 116°]", "Te1": "2 Zn at 2.75 Å (108° apart), 2 Eu at 3.13 Å and 2 Cs at 3.80 Å", "Te2": "1 Zn at 2.64 Å, 2 Eu at 3.16 Å and 3 Cs (2 at 3.85 and 1 at 4.19 Å)"}, "shortest_distances_of_other_pairs_Å": {"Eu–Zn": 3.8}, "lowest_mixture_of_other_formulas": [{"formula": "CsEu3Te4", "space_group": "P6_3/mmc", "share_of_atoms": 0.444, "formation_energy_eV_per_atom": -1.773, "structure_is_by_analogy": true}, {"formula": "Cs2Zn3Te4", "space_group": "Ibam", "share_of_atoms": 0.375, "formation_energy_eV_per_atom": -0.86, "structure_is_by_analogy": true}, {"formula": "Cs2Te5", "space_group": "Cmcm", "share_of_atoms": 0.097, "formation_energy_eV_per_atom": -0.686, "structure_is_from": "the Materials Project"}, {"formula": "ZnTe", "space_group": "F-43m", "share_of_atoms": 0.083, "formation_energy_eV_per_atom": -0.534, "structure_is_from": "the Materials Project"}], "energy_above_that_mixture_meV_per_atom": 33}, "structure": {"cell": {"a": 4.444, "b": 16.585, "c": 11.994}, "sites": [["Cs", "4c", 0, 0.2601, 0.25], ["Eu", "4a", 0, 0, 0], ["Zn", "4c", 0, 0.5433, 0.25], ["Te", "4c", 0, 0.9456, 0.25], ["Te", "8f", 0, 0.3727, 0.5629]], "relaxed_in": "r²SCAN+rVV10", "before_relaxation": {"source": "a calculated one, made by putting other elements into a structure from the Materials Project or the Crystallography Open Database and relaxing it with the learned potential PET-OMat", "space_group": "Cmcm", "cell": {"a": 4.526, "b": 17.09, "c": 12.134}, "sites": [["Cs", "4c", 0, 0.2579, 0.25], ["Eu", "4a", 0, 0, 0], ["Zn", "4c", 0, 0.5385, 0.25], ["Te", "4c", 0, 0.9433, 0.25], ["Te", "8f", 0, 0.3768, 0.5653]]}}, "notes_on_the_results": {"notes": ["Through its 6 Te, Eu shares edges with 2 Eu and 4 Zn, and corners with 2 Eu (Eu–Te–Eu 147°). Through its 4 Te, Zn shares edges with 4 Eu, and corners with 2 Zn (Zn–Te–Zn 108°). That count leaves out Cs.", "The formation energy is relative to bcc Cs, distorted bcc Eu (antiferromagnetic in r²SCAN+rVV10), hcp Zn and trigonal Te.", "The magnetic order is undecided, since the lowest states are too close to rank with confidence.", "r²SCAN+rVV10 can choose the wrong magnetic order in a metal."], "on_the_method": {"known_error": "On compounds with a large volume per atom in our tests, it missed measured formation enthalpies by 0.06 eV per atom and volumes by 1.7% on average. Its competing phases and elements may have used any of our builds. Put on one zero, their energies agreed within 0.13 meV per atom in nine of ten, but about one magnetic run in fifty ended in another state."}}, "run_times": {"relaxation_and_ground_state": ["r²SCAN+rVV10 single point (12 atoms, 24 k-points, spin-polarised): 49 s on 4 vCPUs (Intel Xeon).", "r²SCAN+rVV10 single point, 11 runs (spin-polarised, light settings): from 11 s (12 atoms, 144 k-points) to 48 s (24 atoms, 48 k-points) on 16 vCPUs, summing to 5.3 min.", "r²SCAN+rVV10 relaxation, 3 runs (spin-polarised): from 47 s (12 atoms, 120 k-points, 7 steps) to 4.1 min (24 atoms, 120 k-points, 4 steps) on 16 vCPUs (Intel Xeon), summing to 5.8 min.", "r²SCAN+rVV10 single point with band energies (24 atoms, 120 k-points, bands at 74 k-points, spin-polarised): 4.0 min on 16 vCPUs (Intel Xeon).", "r²SCAN+rVV10 single point with density of states (24 atoms, 24 k-points, 192-point k-mesh for the density of states, spin-polarised): 1.7 min on 16 vCPUs (Intel Xeon).", "r²SCAN+rVV10+SOC single point with density of states (24 atoms, 24 k-points, 192-point k-mesh for the density of states): 6.2 min on 16 vCPUs (Intel Xeon).", "Together these used 6.2 vCPU-hours."]}}